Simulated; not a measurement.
{"formula": "KSrInAs2", "space_group": "C2/m", "property": "relaxed structure and formation energy", "method": {"name": "r²SCAN+rVV10", "program": "dft"}, "notes": ["A learned potential took the relaxation's first steps, and DFT finished it. No distortion of lower symmetry was looked for, except any that an order of spins or orbitals brings, so the crystal may be unstable against one.", "The hull is built from a list of measured and predicted phases of these elements, in the same method. Most of those were relaxed by a learned potential and then loosely by DFT, which in a few left the potential's cell as it was.", "A label such as As1 counts that element's sites, in the structure's order.", "The formation energy is relative to bcc K, fcc Sr (ferromagnetic in r²SCAN+rVV10, unlike the real metal; the moments lower that metal by about 8 meV per Sr atom), fcc In and grey As.", "Our list of phases has no other structure of this formula, so none was compared."], "caution": "Some of these results are doubtful; see the notes after them.", "structure": {"cell": {"a": 16.532, "b": 4.446, "c": 9.748, "beta": 118.47}, "sites": [["K", "4i", 0.1044, 0, 0.4371], ["Sr", "4i", 0.2341, 0, 0.1603], ["In", "4i", 0.4446, 0, 0.1076], ["As", "4i", 0.1181, 0, 0.8011], ["As", "4i", 0.3754, 0, 0.7901]], "relaxed_in": "r²SCAN+rVV10", "before_relaxation": {"source": "a calculated one from the Alexandria database", "space_group": "C2/m", "cell": {"a": 16.739, "b": 4.506, "c": 9.839, "beta": 116.94}, "sites": [["K", "4i", 0.0986, 0, 0.431], ["Sr", "4i", 0.2298, 0, 0.1556], ["In", "4i", 0.4429, 0, 0.1071], ["As", "4i", 0.1214, 0, 0.8009], ["As", "4i", 0.3786, 0, 0.7932]]}}, "values": {"formation_energy_eV_per_atom": -0.837, "energy_above_hull_meV_per_atom": 47, "cohesive_energy_eV_per_atom": 3.16, "band_gap_eV": 0.46, "gap_is_direct": false, "least_direct_gap_eV": 0.48, "density_g_per_cm3": 4.13, "volume_Å3_per_atom": 31.49, "magnetic_order": "none", "dimensions_of_bonding": 3, "is_polar": false, "nearest_neighbours_Å": {"In–As": 2.65, "Sr–As": 3.05, "K–As": 3.27}, "neighbours": {"K": "4 As (2 at 3.27, 1 at 3.28 and 1 at 3.45 Å) [KAs₄, with angles of 86, 88, 103 and 136°]", "Sr": "5 As (2 at 3.05, 1 at 3.09 and 2 at 3.19 Å) [SrAs₅ square pyramid]", "In": "4 As (1 at 2.65, 1 at 2.74 and 2 at 2.77 Å) and 1 In at 3.38 Å [InAs₄ tetrahedron, angles 102 to 114°]", "As1": "2 In at 2.77 Å (107° apart), 3 Sr (1 at 3.09 and 2 at 3.19 Å) and 2 K at 3.28 and 3.45 Å", "As2": "2 In at 2.65 and 2.74 Å (78° apart), 2 Sr at 3.05 Å and 2 K at 3.27 Å"}, "shortest_distances_of_other_pairs_Å": {"Sr–In": 3.62, "K–In": 3.76}, "lowest_mixture_of_other_formulas": [{"formula": "K3In2As3", "space_group": "Cmce", "share_of_atoms": 0.533, "formation_energy_eV_per_atom": -0.592, "structure_is_from": "the Materials Project"}, {"formula": "Sr3InAs3", "space_group": "Pnma", "share_of_atoms": 0.467, "formation_energy_eV_per_atom": -1.219, "structure_is_by_analogy": true}], "energy_above_that_mixture_meV_per_atom": 47}, "notes_on_the_results": {"notes": ["With a gap as narrow as this crystal's, r²SCAN+rVV10 can put the wrong valley lowest, as it does in Ge.", "Through its 5 As, Sr shares edges with 4 Sr and 3 In, and corners with 4 In. Through its 4 As, In shares edges with 3 Sr and 1 In, and corners with 4 Sr and 2 In (In–As–In 107°). That count leaves out K.", "No moments survive from a start with parallel spins.", "The band gap is indirect, from the zone-boundary point k = (0, 0, 0.5) to Γ. The least direct gap lies at Γ. Here k is in the reciprocal axes of the conventional cell.", "In r²SCAN+rVV10, a gap as narrow as this crystal's is often half the real one, or less."], "on_the_method": {"known_error": "On compounds with a large volume per atom in our tests, it missed measured formation enthalpies by 0.06 eV per atom and volumes by 1.7% on average. Its competing phases and elements may have used any of our builds. Put on one zero, their energies agreed within 0.13 meV per atom in nine of ten, but about one magnetic run in fifty ended in another state."}}, "run_times": {"relaxation_and_ground_state": ["The learned potential PET-MAD, first guess at the structure, which DFT may not use (10 atoms): 7 s on 4 vCPUs (AMD EPYC).", "r²SCAN+rVV10 single point, 2 runs (10 atoms): 13 s (36 k-points, spin-polarised) and 15 s (120 k-points) on 4 vCPUs (Intel Xeon).", "r²SCAN+rVV10 relaxation (10 atoms, 60 k-points, 7 steps): 14 s on 16 vCPUs (Intel Xeon).", "r²SCAN+rVV10 single point with band energies, 2 runs (10 atoms, 96 k-points): 9 s (bands at 30 k-points) and 14 s (bands at 133 k-points) on 16 vCPUs (Intel Xeon).", "r²SCAN+rVV10 single point with band energies, 2 runs (10 atoms, 96 k-points, bands at 10 k-points): 15 to 23 s each on 4 vCPUs (Intel Xeon).", "Together these used 15 vCPU-minutes."]}}